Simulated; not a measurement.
{"formula": "SiO2", "space_group": "C222_1", "property": "quasiparticle band gap", "method": {"name": "G₀W₀ from r²SCAN, without phonons or spin–orbit coupling", "program": "dft", "known_error": "In our tests on 11 crystals to which it gave over 7 eV, G₀W₀ from r²SCAN missed the measured band gap by 0.45 eV on average and by up to 0.9, and was too wide in all five oxides and too narrow in three of four fluorides."}, "notes": ["Excitons absorb light below this gap: by some tens of meV in a covalent semiconductor, by up to several tenths of an eV in an oxide, and by 1 to 4 eV where molecular ions or separate groups, such as NO₂⁻ or VO₄³⁻, hold them.", "The DFT code gives the quasiparticle levels, and our own scripts extrapolate them in plane waves and k-points and interpolate them onto a denser mesh of k-points.", "Coordinates of k are in the reciprocal axes of the conventional cell."], "caution": "Some of these results are doubtful; see the notes after them.", "structure": {"cell": {"a": 4.933, "b": 8.82, "c": 8.209}, "sites": [["Si", "8c", 0.0906, 0.1639, 0.4372], ["O", "4a", 0.809, 0, 0], ["O", "4b", 0, 0.1542, 0.25], ["O", "8c", 0.161, 0.2181, 0.9515]], "relaxed_in": "r²SCAN", "starting_structure": "a calculated one from the Materials Project"}, "values": {"band_gap_eV": 9.58, "gap_type": "direct, or nearly so", "valence_top_at": "Γ", "conduction_bottom_at": "Γ", "least_direct_gap_eV": 9.58, "numerical_error_eV": 0.11, "quasiparticle_weight_at_valence_top": 0.82, "quasiparticle_weight_at_conduction_bottom": 0.89, "gap_between_the_same_states_in_r²SCAN_eV": 6.33, "gap_between_the_same_states_with_bare_exchange_eV": 15.7}, "measured": ["Measured on SiO2 (amorphous, fused silica): band gap 9.0 eV (298 K).", "Measured on SiO2 (α-quartz, P3121): band gap 8.9 eV.", "Measured on SiO2 (P42/mnm): optical gap 8.75 eV (single crystal, 290 K, optical absorption threshold).", "Measured on SiO2 (P3221): optical gap 8.5 eV (the onset of absorption, not the exciton's peak, at 80 K, by optical absorption, on a single crystal)."], "ground_state": {"method": "r²SCAN", "program": "dft", "energy_above_hull_meV_per_atom": 9, "band_gap_eV": 6.33, "magnetic_order": "none"}, "notes_on_the_results": {"notes": ["Those differ slightly, which adds to the error of any difference between the runs, and can by itself fail a check.", "Other k-points, in another valley or along a flat band, lie so near an edge in energy that whether the gap is direct is too close to tell. Taken at face value, the valence band is about as high at the zone-boundary point k = (0, 1, 0) as at Γ.", "On 32 k-points, with the screening and the empty bands cut off at 100 eV, G₀W₀'s gap is an unconverged 8.84 eV. Extrapolating the mesh, from 18 and 32 points, changes that by −0.01 eV. Extrapolating the basis, by runs with harder PAW files and cutoffs of up to 260 eV on a coarser mesh, and by a remainder that is fitted to higher cutoffs in small cells, changes it by +0.75 eV. The numerical error is about ±0.11 eV, mostly from the basis.", "Leaving out phonons usually makes so wide a gap wider than the real one, but G₀W₀ itself can fall short here, and the two errors then partly cancel: against measured gaps with the phonons' narrowing removed, G₀W₀ from r²SCAN was 0.3 eV too narrow in MgO and 0.9 in LiF.", "The remaining notes are on the crystal's structure and ground state.", "The crystal's relaxation began in space group P2_1 with 12 atoms in the primitive cell, and ended within 0.03 Å of the higher symmetry of space group C222_1.", "The crystal lies 9 meV per atom above another structure of this formula, a measured one (COD 9005017) in space group P3_221."]}, "run_times": {"this_property": ["G₀W₀@r²SCAN quasiparticle energies with their ground state, 3 runs (12 atoms, 437 bands, 100 eV screening cutoff): from 7 s (4 k-points) to 43 s (32 k-points) on 4 vCPUs (AMD EPYC), summing to 75 s.", "G₀W₀@r²SCAN quasiparticle energies with their ground state, 2 runs (12 atoms, 4 k-points): 40 s (468 bands, 105 eV screening cutoff) and 1.8 min (891 bands, 165 eV screening cutoff) on 4 vCPUs (AMD EPYC).", "G₀W₀@r²SCAN quasiparticle energies with their ground state (12 atoms, 4 k-points, 1,732 bands, 260 eV screening cutoff): 4.2 min on 16 vCPUs (AMD EPYC).", "r²SCAN single point with band energies (12 atoms, 48 k-points, bands at 16 k-points): 9 s on 4 vCPUs (AMD EPYC).", "Together these used 83 vCPU-minutes."]}}